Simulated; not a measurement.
{"material": "amorphous Mg₀.₈Ta₀.₂O₁.₃ on Si", "family": "amorphous insulators on silicon, germanium and other cubic channels", "design": {"channel": "Si", "host": "Mg", "guest": "Ta", "share": 0.2, "nitrogen": 0}, "what": "one periodic stack of amorphous Mg₀.₈Ta₀.₂O₁.₃ and Si(001), with two interfaces", "formula": "Mg48Ta12O94Si88", "method": "A stack is periodic, with two abrupt interfaces on Si(001), and has no native oxide, interlayer, hydrogen or fixed charge. The insulator has just enough extra anions to take the electrons of the faces' cut bonds. The insulator was melted and quenched between the faces by the learned potential PET-MAD, with every mass set to 25 u, under restraints that keep the channel whole, its back bonds free of anions, the anions apart and the film unpolarised. Then r²SCAN relaxed it for up to about eight steps at one k-point, with the channel's inner planes held, and lined up the two sides by the potentials at their atoms. The insulator's edges are medians over 6 cells of the glass alone, which PET-MAD quenched and r²SCAN relaxed. They are from PBE0 with 1/ε∞ of exact exchange, in one snapshot of PET-MAD's zero-point and 300 K vibrations. The channel's edges are HSE06's at r²SCAN's lattice, with the valence edge raised as spin–orbit coupling raises r²SCAN's. The code is our DFT code, but for the channel's lattice and spin–orbit shift and the glass's ε∞, which are VASP's.", "check_against_measurements": {"summary": "This method failed its check, against internal photoemission from one group on 12 channels and photoemission from seven groups on silicon. Between channels, a change in the insulator's conduction edge over the channel's valence edge was 0.68 eV off (root mean square), where 0.5 was allowed and predicting no change gives 0.70. A change of insulator was 0.69 eV off for electrons, against 0.64, and 0.87 for holes, against 0.92. Without silica, both were about twice as far off as predicting no change. Against internal photoemission, the conduction edges of insulators other than silica lay 0.5 eV too low on silicon, on average, and 0.5 eV too high on germanium. Barriers for holes were 0.7 eV too high on average, and Al₂O₃'s and HfO₂'s on silicon 0.9 to 2.3 eV too high. Nine of the alloy channels weren't compared, SiGe among them. The channel's gap, which the barrier for electrons subtracts, is unchecked, as are the density, the permittivity and the bonds.", "properties": {}}, "caveats": ["The potential feels no long-range field, and it sets where the ions near the interface end up, and so the interface's dipole. Melting eight pairs again in r²SCAN moved their mean barriers by up to 0.7 eV, and the standard errors leave that out.", "A stack has a gap if r²SCAN gives it over 0.3 eV at its one k-point. The others are averaged in, and the mean is unsound if they are the majority.", "By our own rule, a cell is partly crystallised if its cations' strongest Bragg peak is over half a perfect crystal's. Glassy ones have 0.15 to 0.4 of it, and some lie between.", "The hybrid's gaps of these glasses can miss those of real films by about 2 eV either way. Silica's is 9.9 eV against a measured 8.9 (Afanas'ev and Stesmans, 2000)."], "against_photoemission": "This very pair wasn't compared. In the check's MgO on Si, the insulator's conduction edge over the channel's valence edge is 0.80 eV below one group's measured value, and the barrier for holes is 0.31 eV above what follows from that group's gap of the insulator. This design may miss by another amount.", "this_stack": {"electron_barrier_ev": 1.651, "hole_barrier_ev": 3.369, "r2scan_gap_at_one_k_point_ev": 1.23}, "mean_of_all_stacks": {"electron_barrier_ev": 1.52, "hole_barrier_ev": 3.501, "percent_with_a_gap": 100.0}, "partly_crystallised": false, "strongest_bragg_peak_of_the_cations": 0.26, "mean_atom_of_the_channel_faces": {"bonds_to_insulator_anions": 2.0, "bonds_to_insulator_cations": 0.062, "bonds_along_the_face": 0.0, "share_with_under_four_bonds": 0.0}, "largest_force_left_ev_angstrom": 0.067, "quench_ps": 14.4, "structure_from_learned_potential": {"lattice_angstrom": [[10.88, 0.0, 0.0], [0.0, 10.88, 0.0], [0.0, 0.0, 31.872]], "sites_fractional": [["Si", 0.0034, 0.029, 0.4295], ["Si", 0.2168, 0.2309, 0.4316], ["Si", 0.9878, 0.4685, 0.427], ["Si", 0.2708, 0.7711, 0.4257], ["Si", 0.4934, 0.9606, 0.4279], ["Si", 0.7633, 0.2848, 0.4243], ["Si", 0.513, 0.5212, 0.4314], ["Si", 0.7315, 0.7119, 0.4252], ["Si", 0.1222, 0.3628, 0.3824], ["Si", 0.3781, 0.1232, 0.3921], ["Si", 0.1192, 0.8814, 0.3879], ["Si", 0.3773, 0.6271, 0.3844], ["Si", 0.6195, 0.3873, 0.3839], ["Si", 0.8688, 0.1323, 0.3844], ["Si", 0.6268, 0.8597, 0.3822], ["Si", 0.8798, 0.6139, 0.3846], ["Si", 0.9956, 0.2469, 0.3396], ["Si", 0.2513, 0.0031, 0.3444], ["Si", 0.0005, 0.7513, 0.3436], ["Si", 0.2497, 0.498, 0.3427], ["Si", 0.4967, 0.2487, 0.3445], ["Si", 0.7487, 0.9981, 0.3424], ["Si", 0.4981, 0.7456, 0.3393], ["Si", 0.7501, 0.5006, 0.3404], ["Si", 0.125, 0.125, 0.2987], ["Si", 0.375, 0.375, 0.2987], ["Si", 0.125, 0.625, 0.2987], ["Si", 0.375, 0.875, 0.2987], ["Si", 0.625, 0.125, 0.2987], ["Si", 0.875, 0.375, 0.2987], ["Si", 0.625, 0.625, 0.2987], ["Si", 0.875, 0.875, 0.2987], ["Si", 0.0, 0.0, 0.256], ["Si", 0.25, 0.25, 0.256], ["Si", 0.0, 0.5, 0.256], ["Si", 0.25, 0.75, 0.256], ["Si", 0.5, 0.0, 0.256], ["Si", 0.75, 0.25, 0.256], ["Si", 0.5, 0.5, 0.256], ["Si", 0.75, 0.75, 0.256], ["Si", 0.125, 0.375, 0.2133], ["Si", 0.375, 0.125, 0.2133], ["Si", 0.125, 0.875, 0.2133], ["Si", 0.375, 0.625, 0.2133], ["Si", 0.625, 0.375, 0.2133], ["Si", 0.875, 0.125, 0.2133], ["Si", 0.625, 0.875, 0.2133], ["Si", 0.875, 0.625, 0.2133], ["Si", 0.0, 0.25, 0.1707], ["Si", 0.25, 0.0, 0.1707], ["Si", 0.0, 0.75, 0.1707], ["Si", 0.25, 0.5, 0.1707], ["Si", 0.5, 0.25, 0.1707], ["Si", 0.75, 0.0, 0.1707], ["Si", 0.5, 0.75, 0.1707], ["Si", 0.75, 0.5, 0.1707], ["Si", 0.125, 0.125, 0.128], ["Si", 0.375, 0.375, 0.128], ["Si", 0.125, 0.625, 0.128], ["Si", 0.375, 0.875, 0.128], ["Si", 0.625, 0.125, 0.128], ["Si", 0.875, 0.375, 0.128], ["Si", 0.625, 0.625, 0.128], ["Si", 0.875, 0.875, 0.128], ["Si", 0.9987, 0.0019, 0.0856], ["Si", 0.252, 0.2498, 0.0837], ["Si", 0.0045, 0.4971, 0.0847], ["Si", 0.2506, 0.7512, 0.0864], ["Si", 0.505, 0.9962, 0.0851], ["Si", 0.7429, 0.2588, 0.086], ["Si", 0.5038, 0.4995, 0.0831], ["Si", 0.7515, 0.7499, 0.0829], ["Si", 0.1318, 0.3769, 0.0394], ["Si", 0.3823, 0.1224, 0.0428], ["Si", 0.1268, 0.8778, 0.0439], ["Si", 0.3802, 0.6327, 0.0434], ["Si", 0.6298, 0.3804, 0.0366], ["Si", 0.8704, 0.1338, 0.047], ["Si", 0.6335, 0.8819, 0.0387], ["Si", 0.8841, 0.625, 0.0416], ["Si", 0.9784, 0.2637, 0.0026], ["Si", 0.2682, 0.9822, 0.0015], ["Si", 0.027, 0.7365, 0.0002], ["Si", 0.2407, 0.5317, 0.9995], ["Si", 0.5201, 0.2269, 0.9979], ["Si", 0.7428, 0.0362, 0.9986], ["Si", 0.4818, 0.7772, 0.9996], ["Si", 0.7873, 0.486, 0.9948], ["Mg", 0.8954, 0.6601, 0.9212], ["Mg", 0.9074, 0.7908, 0.6619], ["O", 0.8198, 0.3961, 0.6149], ["O", 0.4588, 0.9808, 0.6823], ["O", 0.7599, 0.5482, 0.949], ["O", 0.3834, 0.4608, 0.7168], ["O", 0.5245, 0.7583, 0.6178], ["Mg", 0.6724, 0.8251, 0.8458], ["O", 0.3726, 0.876, 0.4398], ["Ta", 0.4257, 0.6622, 0.5728], ["Ta", 0.8416, 0.3034, 0.7427], ["O", 0.465, 0.0671, 0.8114], ["Mg", 0.5906, 0.1675, 0.614], ["O", 0.0111, 0.1948, 0.9593], ["O", 0.0538, 0.4997, 0.4714], ["Mg", 0.3357, 0.1399, 0.677], ["Mg", 0.0098, 0.3461, 0.9208], ["O", 0.2903, 0.5804, 0.539], ["O", 0.802, 0.6059, 0.7308], ["Mg", 0.2412, 0.5213, 0.4793], ["Mg", 0.9291, 0.7462, 0.5196], ["Mg", 0.7164, 0.7784, 0.7281], ["O", 0.556, 0.502, 0.8934], ["O", 0.4781, 0.0316, 0.5862], ["O", 0.4405, 0.4688, 0.4718], ["Mg", 0.4814, 0.6503, 0.6649], ["Mg", 0.5016, 0.9688, 0.5266], ["O", 0.4744, 0.1709, 0.5191], ["O", 0.9418, 0.9349, 0.799], ["O", 0.2991, 0.5067, 0.9539], ["O", 0.5509, 0.6797, 0.7216], ["Mg", 0.0189, 0.2665, 0.8089], ["Mg", 0.409, 0.9019, 0.6267], ["Mg", 0.9336, 0.4218, 0.5131], ["O", 0.0154, 0.1881, 0.6343], ["Ta", 0.6569, 0.2151, 0.523], ["O", 0.2873, 0.7746, 0.5991], ["O", 0.7593, 0.7624, 0.8958], ["Mg", 0.811, 0.9835, 0.5763], ["O", 0.4271, 0.7978, 0.5336], ["Mg", 0.279, 0.0924, 0.7979], ["O", 0.2317, 0.2963, 0.6854], ["Ta", 0.4778, 0.9956, 0.741], ["O", 0.7859, 0.5495, 0.8481], ["O", 0.1157, 0.1224, 0.4479], ["Mg", 0.025, 0.0144, 0.9451], ["O", 0.2677, 0.7566, 0.8872], ["Mg", 0.3873, 0.3245, 0.5075], ["O", 0.4377, 0.2305, 0.6357], ["O", 0.7927, 0.8989, 0.6278], ["O", 0.7145, 0.744, 0.7918], ["O", 0.8639, 0.157, 0.7103], ["O", 0.1053, 0.4161, 0.8301], ["O", 0.3157, 0.3204, 0.7921], ["Mg", 0.7074, 0.7597, 0.6029], ["Mg", 0.7547, 0.9308, 0.4889], ["O", 0.045, 0.6761, 0.6871], ["O", 0.8187, 0.6431, 0.6327], ["O", 0.3467, 0.1185, 0.7397], ["Mg", 0.5155, 0.7168, 0.7814], ["Mg", 0.3158, 0.1573, 0.9275], ["O", 0.8415, 0.8931, 0.7088], ["O", 0.3806, 0.5367, 0.616], ["O", 0.7958, 0.7626, 0.4679], ["Mg", 0.7092, 0.4077, 0.8826], ["O", 0.6306, 0.1298, 0.9839], ["O", 0.0218, 0.5351, 0.9068], ["O", 0.3061, 0.4884, 0.8669], ["O", 0.2293, 0.6986, 0.4671], ["Ta", 0.0524, 0.8741, 0.8359], ["O", 0.0239, 0.3749, 0.5681], ["O", 0.3953, 0.2363, 0.8731], ["Ta", 0.7507, 0.5708, 0.7904], ["O", 0.5921, 0.4853, 0.661], ["O", 0.6471, 0.9896, 0.7503], ["Mg", 0.4186, 0.4153, 0.9201], ["Mg", 0.0626, 0.0147, 0.518], ["Mg", 0.5615, 0.489, 0.7263], ["O", 0.2477, 0.3215, 0.4702], ["Mg", 0.9274, 0.5425, 0.5942], ["O", 0.694, 0.0528, 0.5344], ["O", 0.9866, 0.9479, 0.8863], ["O", 0.1634, 0.5229, 0.7503], ["O", 0.3443, 0.6446, 0.7961], ["Mg", 0.3359, 0.8043, 0.8306], ["O", 0.4414, 0.017, 0.904], ["O", 0.8916, 0.4458, 0.7832], ["O", 0.0735, 0.8394, 0.5286], ["O", 0.1038, 0.5866, 0.609], ["O", 0.8564, 0.1918, 0.7922], ["Ta", 0.9086, 0.2522, 0.592], ["O", 0.3694, 0.8767, 0.985], ["Mg", 0.4139, 0.3987, 0.6552], ["Mg", 0.4583, 0.5702, 0.8454], ["O", 0.4114, 0.8607, 0.7663], ["O", 0.6855, 0.3557, 0.7355], ["O", 0.2094, 0.0335, 0.9579], ["Ta", 0.3377, 0.1467, 0.5795], ["O", 0.5853, 0.5274, 0.7913], ["O", 0.8666, 0.579, 0.5348], ["O", 0.5783, 0.965, 0.4698], ["Mg", 0.8371, 0.0142, 0.7556], ["O", 0.3033, 0.7087, 0.6798], ["Mg", 0.8112, 0.9261, 0.9065], ["O", 0.0812, 0.2803, 0.7492], ["Ta", 0.2406, 0.3654, 0.7419], ["O", 0.7665, 0.8204, 0.5441], ["Mg", 0.7053, 0.6565, 0.5165], ["O", 0.9627, 0.0816, 0.5654], ["O", 0.6271, 0.6161, 0.4488], ["O", 0.8909, 0.378, 0.9828], ["O", 0.6915, 0.0097, 0.8634], ["O", 0.3053, 0.3131, 0.5644], ["O", 0.2582, 0.0675, 0.6267], ["O", 0.6389, 0.2457, 0.8661], ["O", 0.054, 0.7003, 0.8292], ["O", 0.5172, 0.7385, 0.9519], ["O", 0.6014, 0.3065, 0.5699], ["O", 0.1574, 0.1772, 0.8325], ["Mg", 0.188, 0.5745, 0.8147], ["Ta", 0.2428, 0.3198, 0.8543], ["Mg", 0.988, 0.5554, 0.7283], ["Mg", 0.6324, 0.648, 0.9181], ["O", 0.2069, 0.9302, 0.8181], ["O", 0.589, 0.5944, 0.56], ["Mg", 0.0468, 0.2639, 0.6868], ["Ta", 0.1614, 0.7171, 0.6434], ["O", 0.0689, 0.863, 0.6353], ["O", 0.9279, 0.9945, 0.472], ["O", 0.2265, 0.0673, 0.5451], ["Mg", 0.3114, 0.6349, 0.7349], ["Mg", 0.6455, 0.4587, 0.5995], ["Ta", 0.5301, 0.1077, 0.8631], ["Mg", 0.3924, 0.8426, 0.9192], ["Mg", 0.233, 0.7669, 0.5267], ["O", 0.8221, 0.2794, 0.5337], ["O", 0.5096, 0.7538, 0.846], ["Mg", 0.9544, 0.4874, 0.8514], ["O", 0.9745, 0.7912, 0.9569], ["O", 0.7681, 0.1462, 0.6161], ["O", 0.189, 0.2934, 0.9096], ["Mg", 0.8127, 0.0324, 0.6668], ["O", 0.8732, 0.3752, 0.4453], ["O", 0.4415, 0.2677, 0.957], ["O", 0.6792, 0.2408, 0.4642], ["Mg", 0.0889, 0.0271, 0.6091], ["Mg", 0.7813, 0.5042, 0.6709], ["O", 0.8887, 0.3188, 0.8737], ["Mg", 0.797, 0.175, 0.8505], ["O", 0.9232, 0.4021, 0.6988], ["Mg", 0.1967, 0.6034, 0.911], ["Mg", 0.2083, 0.4625, 0.5801], ["O", 0.8298, 0.0046, 0.9591], ["O", 0.1357, 0.6368, 0.9865]]}, "structure_after_r2scan": {"lattice_angstrom": [[10.88, 0.0, 0.0], [0.0, 10.88, 0.0], [0.0, 0.0, 31.872]], "sites_fractional": [["Si", 0.0029, 0.0289, 0.4286], ["Si", 0.2163, 0.2293, 0.4311], ["Si", 0.9858, 0.4676, 0.4266], ["Si", 0.2699, 0.7716, 0.4253], ["Si", 0.4919, 0.9599, 0.4275], ["Si", 0.7608, 0.2849, 0.4238], ["Si", 0.5116, 0.5205, 0.4304], ["Si", 0.7306, 0.7107, 0.4248], ["Si", 0.1215, 0.3621, 0.3824], ["Si", 0.3781, 0.1229, 0.3922], ["Si", 0.1179, 0.881, 0.3877], ["Si", 0.3758, 0.6274, 0.3842], ["Si", 0.6182, 0.3868, 0.3833], ["Si", 0.8672, 0.1324, 0.3845], ["Si", 0.6263, 0.8598, 0.3823], ["Si", 0.8795, 0.614, 0.3845], ["Si", 0.9947, 0.2465, 0.3394], ["Si", 0.251, 0.0026, 0.3443], ["Si", 0.0002, 0.751, 0.3431], ["Si", 0.249, 0.4974, 0.3425], ["Si", 0.4959, 0.2477, 0.344], ["Si", 0.7483, 0.9975, 0.3422], ["Si", 0.498, 0.7452, 0.3392], ["Si", 0.75, 0.5004, 0.3401], ["Si", 0.125, 0.125, 0.2987], ["Si", 0.375, 0.375, 0.2987], ["Si", 0.125, 0.625, 0.2987], ["Si", 0.375, 0.875, 0.2987], ["Si", 0.625, 0.125, 0.2987], ["Si", 0.875, 0.375, 0.2987], ["Si", 0.625, 0.625, 0.2987], ["Si", 0.875, 0.875, 0.2987], ["Si", 0.0, 0.0, 0.256], ["Si", 0.25, 0.25, 0.256], ["Si", 0.0, 0.5, 0.256], ["Si", 0.25, 0.75, 0.256], ["Si", 0.5, 0.0, 0.256], ["Si", 0.75, 0.25, 0.256], ["Si", 0.5, 0.5, 0.256], ["Si", 0.75, 0.75, 0.256], ["Si", 0.125, 0.375, 0.2133], ["Si", 0.375, 0.125, 0.2133], ["Si", 0.125, 0.875, 0.2133], ["Si", 0.375, 0.625, 0.2133], ["Si", 0.625, 0.375, 0.2133], ["Si", 0.875, 0.125, 0.2133], ["Si", 0.625, 0.875, 0.2133], ["Si", 0.875, 0.625, 0.2133], ["Si", 0.0, 0.25, 0.1707], ["Si", 0.25, 0.0, 0.1707], ["Si", 0.0, 0.75, 0.1707], ["Si", 0.25, 0.5, 0.1707], ["Si", 0.5, 0.25, 0.1707], ["Si", 0.75, 0.0, 0.1707], ["Si", 0.5, 0.75, 0.1707], ["Si", 0.75, 0.5, 0.1707], ["Si", 0.125, 0.125, 0.128], ["Si", 0.375, 0.375, 0.128], ["Si", 0.125, 0.625, 0.128], ["Si", 0.375, 0.875, 0.128], ["Si", 0.625, 0.125, 0.128], ["Si", 0.875, 0.375, 0.128], ["Si", 0.625, 0.625, 0.128], ["Si", 0.875, 0.875, 0.128], ["Si", 0.9973, 0.0025, 0.0861], ["Si", 0.2508, 0.2502, 0.0836], ["Si", 0.005, 0.4958, 0.0849], ["Si", 0.251, 0.7505, 0.0865], ["Si", 0.5041, 0.9959, 0.085], ["Si", 0.743, 0.2578, 0.0859], ["Si", 0.5028, 0.4993, 0.0837], ["Si", 0.7506, 0.75, 0.0831], ["Si", 0.1293, 0.3749, 0.0384], ["Si", 0.3791, 0.1213, 0.043], ["Si", 0.1242, 0.8773, 0.0451], ["Si", 0.3785, 0.6298, 0.0433], ["Si", 0.6261, 0.3787, 0.0372], ["Si", 0.8685, 0.1307, 0.0466], ["Si", 0.6308, 0.8795, 0.0381], ["Si", 0.8823, 0.623, 0.0427], ["Si", 0.9741, 0.2613, 0.0019], ["Si", 0.2643, 0.9803, 0.0023], ["Si", 0.0258, 0.735, 0.0019], ["Si", 0.2384, 0.5309, 0.9992], ["Si", 0.5172, 0.2249, 0.9984], ["Si", 0.7385, 0.0348, 0.9984], ["Si", 0.4776, 0.7742, 0.9992], ["Si", 0.7837, 0.4838, 0.9969], ["Mg", 0.8901, 0.6569, 0.9257], ["Mg", 0.906, 0.7843, 0.6613], ["O", 0.818, 0.3893, 0.6141], ["O", 0.4634, 0.9861, 0.6839], ["O", 0.7538, 0.5518, 0.9525], ["O", 0.3776, 0.4502, 0.7144], ["O", 0.5207, 0.7553, 0.6181], ["Mg", 0.6694, 0.8118, 0.8446], ["O", 0.3708, 0.8764, 0.4402], ["Ta", 0.4232, 0.6616, 0.5721], ["Ta", 0.8395, 0.2888, 0.7414], ["O", 0.453, 0.0623, 0.8122], ["Mg", 0.591, 0.1666, 0.6143], ["O", 0.0061, 0.1912, 0.9585], ["O", 0.0515, 0.4993, 0.4712], ["Mg", 0.3344, 0.1337, 0.677], ["Mg", 0.0065, 0.3399, 0.9185], ["O", 0.2896, 0.5783, 0.5381], ["O", 0.8047, 0.5912, 0.7298], ["Mg", 0.2398, 0.5202, 0.4782], ["Mg", 0.9268, 0.7426, 0.5186], ["Mg", 0.7162, 0.7543, 0.7252], ["O", 0.5573, 0.4918, 0.8925], ["O", 0.4808, 0.0278, 0.5864], ["O", 0.4411, 0.4659, 0.4711], ["Mg", 0.4772, 0.6422, 0.6637], ["Mg", 0.5045, 0.9656, 0.527], ["O", 0.4696, 0.1654, 0.5202], ["O", 0.9367, 0.9135, 0.8006], ["O", 0.2968, 0.5064, 0.9534], ["O", 0.5511, 0.6643, 0.7199], ["Mg", 0.0051, 0.2706, 0.812], ["Mg", 0.4073, 0.903, 0.6282], ["Mg", 0.9305, 0.4187, 0.5126], ["O", 0.0223, 0.1848, 0.6315], ["Ta", 0.6552, 0.2116, 0.5223], ["O", 0.285, 0.7732, 0.5981], ["O", 0.7565, 0.7532, 0.8955], ["Mg", 0.8075, 0.9798, 0.577], ["O", 0.426, 0.7962, 0.533], ["Mg", 0.2653, 0.0785, 0.7972], ["O", 0.2244, 0.282, 0.6853], ["Ta", 0.4809, 0.0047, 0.7429], ["O", 0.7848, 0.5422, 0.8459], ["O", 0.115, 0.1212, 0.4477], ["Mg", 0.018, 0.0052, 0.9461], ["O", 0.2566, 0.7579, 0.8861], ["Mg", 0.3863, 0.3223, 0.5075], ["O", 0.4338, 0.2261, 0.6346], ["O", 0.7913, 0.8912, 0.6278], ["O", 0.7088, 0.7316, 0.7894], ["O", 0.8775, 0.1427, 0.7091], ["O", 0.1015, 0.4141, 0.8316], ["O", 0.3156, 0.3258, 0.7929], ["Mg", 0.7044, 0.7537, 0.6027], ["Mg", 0.7549, 0.9295, 0.4885], ["O", 0.0441, 0.6694, 0.6856], ["O", 0.8141, 0.6347, 0.6329], ["O", 0.3399, 0.1202, 0.7408], ["Mg", 0.5128, 0.7069, 0.7789], ["Mg", 0.3106, 0.156, 0.9285], ["O", 0.8313, 0.881, 0.7095], ["O", 0.3744, 0.5358, 0.6155], ["O", 0.7949, 0.76, 0.4678], ["Mg", 0.7093, 0.3977, 0.8788], ["O", 0.6277, 0.1295, 0.9832], ["O", 0.0159, 0.5321, 0.9092], ["O", 0.3043, 0.4866, 0.866], ["O", 0.228, 0.6982, 0.4666], ["Ta", 0.0494, 0.8566, 0.8374], ["O", 0.021, 0.3715, 0.5671], ["O", 0.394, 0.2346, 0.8738], ["Ta", 0.7476, 0.5577, 0.7886], ["O", 0.588, 0.475, 0.659], ["O", 0.6484, 0.0202, 0.751], ["Mg", 0.4159, 0.4114, 0.9198], ["Mg", 0.0593, 0.0132, 0.5172], ["Mg", 0.5562, 0.4732, 0.7243], ["O", 0.2465, 0.3193, 0.4702], ["Mg", 0.9245, 0.5367, 0.5935], ["O", 0.6922, 0.0498, 0.5344], ["O", 0.9835, 0.9355, 0.8866], ["O", 0.1586, 0.5102, 0.7489], ["O", 0.3402, 0.6408, 0.7928], ["Mg", 0.3364, 0.7955, 0.8298], ["O", 0.4348, 0.0131, 0.9044], ["O", 0.884, 0.4263, 0.7822], ["O", 0.0708, 0.838, 0.5281], ["O", 0.1006, 0.5864, 0.6068], ["O", 0.8541, 0.1772, 0.7911], ["Ta", 0.9101, 0.2458, 0.5913], ["O", 0.364, 0.8734, 0.9858], ["Mg", 0.4102, 0.3947, 0.6528], ["Mg", 0.4611, 0.5565, 0.8434], ["O", 0.4276, 0.8612, 0.7663], ["O", 0.6837, 0.3407, 0.7315], ["O", 0.2053, 0.0286, 0.958], ["Ta", 0.34, 0.1434, 0.5797], ["O", 0.5832, 0.5116, 0.7897], ["O", 0.8623, 0.5753, 0.5345], ["O", 0.5774, 0.9651, 0.4695], ["Mg", 0.8371, 0.0026, 0.7566], ["O", 0.3004, 0.7058, 0.6793], ["Mg", 0.8043, 0.9186, 0.9059], ["O", 0.0788, 0.27, 0.7511], ["Ta", 0.2359, 0.351, 0.7414], ["O", 0.7633, 0.8178, 0.5439], ["Mg", 0.7025, 0.6547, 0.5161], ["O", 0.9578, 0.0777, 0.5643], ["O", 0.6256, 0.6153, 0.4479], ["O", 0.8838, 0.3745, 0.9833], ["O", 0.6835, 0.9989, 0.8624], ["O", 0.3046, 0.3098, 0.5647], ["O", 0.265, 0.0537, 0.6273], ["O", 0.6359, 0.237, 0.8642], ["O", 0.0473, 0.6807, 0.8304], ["O", 0.5093, 0.7357, 0.951], ["O", 0.6004, 0.3033, 0.5693], ["O", 0.1531, 0.1748, 0.8316], ["Mg", 0.1899, 0.5635, 0.8127], ["Ta", 0.2407, 0.3148, 0.8534], ["Mg", 0.9882, 0.543, 0.7247], ["Mg", 0.6263, 0.6412, 0.9182], ["O", 0.1995, 0.9154, 0.8159], ["O", 0.587, 0.5932, 0.56], ["Mg", 0.042, 0.2423, 0.6877], ["Ta", 0.1598, 0.7146, 0.6419], ["O", 0.0671, 0.8601, 0.6348], ["O", 0.9265, 0.9927, 0.471], ["O", 0.2182, 0.0648, 0.5483], ["Mg", 0.3034, 0.6197, 0.7323], ["Mg", 0.6458, 0.4557, 0.5981], ["Ta", 0.5233, 0.1022, 0.8631], ["Mg", 0.379, 0.8422, 0.9205], ["Mg", 0.2308, 0.7663, 0.5259], ["O", 0.8201, 0.273, 0.5331], ["O", 0.5076, 0.7384, 0.8446], ["Mg", 0.9601, 0.5047, 0.8518], ["O", 0.9716, 0.7916, 0.9588], ["O", 0.7679, 0.1407, 0.6173], ["O", 0.1865, 0.2905, 0.909], ["Mg", 0.8037, 0.0224, 0.6681], ["O", 0.8703, 0.3755, 0.4449], ["O", 0.4379, 0.2657, 0.9575], ["O", 0.6753, 0.2423, 0.4638], ["Mg", 0.0965, 0.0209, 0.6055], ["Mg", 0.7788, 0.489, 0.6697], ["O", 0.8873, 0.3094, 0.8707], ["Mg", 0.7918, 0.1626, 0.8489], ["O", 0.9229, 0.3877, 0.6979], ["Mg", 0.1933, 0.5987, 0.9099], ["Mg", 0.2075, 0.4608, 0.5793], ["O", 0.8222, 0.0009, 0.9581], ["O", 0.1348, 0.6376, 0.987]]}, "definitions": "The barrier for holes is the channel's valence edge less the insulator's, and that for electrons is the insulator's conduction edge less the channel's. By our own rule, the glass's valence edge passes over one filled level for every 20 anions, which in oxides usually puts it 0.2 to 0.7 eV under the highest, and with nitrogen can put it further. Its conduction edge passes over up to as many empty levels that are spread over fewer than ten atoms.", "run_times": ["r²SCAN and HSE06 on the channel's crystal in our DFT code (8 atoms): 26 s on 16 vCPUs (Intel Xeon).", "melt, quench and vibrations of the glass with PET-MAD, 6 runs (115 atoms): 1,229 to 3,295 s each on 4 vCPUs (AMD EPYC, Intel Xeon).", "r²SCAN relaxation of the glass in our DFT code, 6 runs (115 atoms): 214 to 335 s each on 16 vCPUs (AMD EPYC, Intel Xeon).", "levels of the glass in our DFT code, once with HSE06 and twice with dielectric-dependent PBE0, 6 runs (115 atoms): 270 to 458 s each on 16 vCPUs (AMD EPYC, Intel Xeon).", "melt and quench of the insulator on the channel with PET-MAD, 10 runs (242 atoms): 735 to 1,507 s each on 16 vCPUs (AMD EPYC, Intel Xeon).", "r²SCAN relaxation of the stack in our DFT code, 10 runs (242 atoms): 134 to 417 s each on 16 vCPUs (AMD EPYC, Intel Xeon)."]}